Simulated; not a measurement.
{"formula": "Ca3Ni2In2", "space_group": "Pbcm", "property": "orbital make-up of the electronic states", "method": {"name": "r²SCAN, with Löwdin's projections of the states", "program": "our DFT code", "known_error": "In our tests on 61 crystals, our DFT code and VASP agreed within 0.05 eV on a centre and 1 point on a share nine times in ten, but another choice of orbitals often changes a share by 10 to 60% of itself, and typically moves a centre by 0.1 eV, or by 0.3 for an early metal's d and 0.7 for a metal's p."}, "notes": ["Our DFT code projects the states on free atoms' orbitals, made orthogonal by Löwdin's method, and our own script averages over energy, so counts and shares are approximate.", "A shell's centre is the mean energy of the middle 80% of its filled states, over all its element's atoms, and its marks are the means around their 10% and 90% points. Its count includes its share of the bonds, so a formally empty shell has one too.", "Energies are from the Fermi level, and states are counted down to −12 eV, or −17 for In 5s and In 5p. A shell may have gaps between its marks, so its centre is a mean and needn't be a level. Weight in a distant band can pull a mark far out, and the centre too.", "Densities of states are of both spins, and are converged to about 5%, except beside narrow peaks and in dips. Those at the Fermi level are averaged over about 0.1 eV, so beside a steep edge they take in its tail.", "The rest of the states lies in shells that aren't named, such as most elements' outer s, or in no orbital, as between the atoms. Most metals' empty p shells aren't projected on, so their neighbours' counts and shares take in part of that weight.", "The empty d shell of Ca is projected on for the shares, and not for the counts.", "The d shell of Ca is wide enough to take in part of the neighbours' states, so its weight at the Fermi level can be too high.", "These states are calculated without spin–orbit coupling, which would split In 5p."], "values": {"filled_shells": {"Ni 3d": {"electrons_per_atom": 9.0, "centre_eV": -1.35, "lower_mark_eV": -2.1, "upper_mark_eV": -0.7}, "In 5s": {"electrons_per_atom": 1.5, "centre_eV": -5.58, "lower_mark_eV": -6.9, "upper_mark_eV": -2.2}, "In 5p": {"electrons_per_atom": 3.1, "centre_eV": -1.73, "lower_mark_eV": -3.4, "upper_mark_eV": -0.2}}, "states_at_the_fermi_level_per_eV_per_atom": 0.58, "mean_states_per_eV_per_atom_in_ranges_from_the_fermi_level": {"−1.5 to 0 eV": 1.58, "−0.3 to 0 eV": 0.83, "0 to 0.3 eV": 0.43, "0 to 1.5 eV": 0.57}, "shares_at_the_fermi_level_percent": {"In 5p": 43, "Ni 3d": 24, "Ca 3d": 23, "In 5s": 1, "the rest": 9}, "states_at_the_fermi_level_per_eV_per_atom_of_its_element": {"Ca 3d": 0.31, "Ni 3d": 0.49, "In 5s": 0.021, "In 5p": 0.88}}, "structure": {"cell": {"a": 5.883, "b": 8.283, "c": 13.563}, "sites": [["Ca", "4d", 0.1432, 0.2424, 0.25], ["Ca", "8e", 0.3462, 0.6038, 0.5955], ["Ni", "8e", 0.1203, 0.53, 0.0862], ["In", "4c", 0.1359, 0.25, 0], ["In", "4d", 0.3368, 0.5905, 0.25]], "relaxed_in": "r²SCAN", "starting_structure": "a calculated one from the Alexandria database"}, "ground_state": {"method": "r²SCAN", "program": "our DFT code", "energy_above_hull_meV_per_atom": 37, "magnetic_order": "none"}, "notes_on_the_results": {"notes": ["Within 1.5 eV of the Fermi level the density of states, per eV and atom and averaged over about 0.1 eV, is highest (4.06) at −1.25 eV. It stays above half of that from −1.53 to −1.07 eV, which reaches beyond those 1.5 eV. Within 1.5 eV of the Fermi level it is lowest (0.38) at +0.30 eV."]}, "run_times": {"this_property": ["Our DFT code, r²SCAN single point with density of states, 2 runs (28 atoms, 90 k-points, 440-point k-mesh for the density of states): 68 s to 5.2 min each on 16 vCPUs.", "Of these, the runs added for the analysis of the shells (methods run: r²SCAN) used 83 vCPU-minutes.", "Of these, the runs added for the analysis of the Fermi level (methods run: r²SCAN) used 18 vCPU-minutes.", "A calculation may also rest on runs that weren't added for it."]}}